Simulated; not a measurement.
{"formula": "LaAgTe2", "space_group": "Amm2", "property": "refractive index and optical absorption", "method": {"name": "r²SCAN+rVV10 by independent particles, moved to HSE06's gap, without excitons, local fields, phonons or spin–orbit coupling", "program": "dft", "known_error": "In our tests on 54 crystals with direct gaps over 1.2 eV, it missed the refractive index measured below the gap by 3% on average, while Abbe numbers were about a quarter too high, and absorption near the edge was often only half the measured."}, "notes": ["If p, d or f levels of Te form a band edge, spin–orbit coupling mixes them, which can brighten a weak or forbidden transition, though not one that parity forbids, and can shrink the spread between polarisations. r²SCAN+rVV10 misplaces the f levels of La, so the transitions from or to them are unreliable.", "The onsets share the error of HSE06's gap. In our tests on 80 compounds of Cu or Ag, HSE06 missed the measured gap by 0.35 eV on average, and was usually too narrow.", "Coordinates of k are in the reciprocal axes of the conventional cell.", "The remaining notes are on the crystal's structure and ground state.", "r²SCAN+rVV10 puts Cu's and Ag's filled d levels too high, so such a compound's gap is typically 0.6 to 1.1 eV too narrow, and can close."], "caution": "Some of these results are doubtful; see the notes after them.", "values": {"refractive_index_at_long_wavelengths": 3.17, "electronic_permittivity": 10.0, "refractive_index_at_589_nm": 3.55, "refractive_index_at_589_nm_by_polarisation": {"along a": 3.63, "along b": 3.61, "along c": 3.42}, "birefringence_at_long_wavelengths": 0.133, "birefringence_at_589_nm": 0.216, "abbe_number": null, "onset_of_direct_absorption_at_1_per_μm_eV": 1.19, "onset_above_band_gap_eV": 0.59, "onset_of_direct_absorption_at_10_per_μm_eV": 1.83, "direct_absorption_at_589_nm_per_μm": 9.9, "efficiency_of_an_ideal_solar_cell_0.5_μm_thick_by_direct_absorption_percent": 11.6}, "structure": {"cell": {"a": 4.861, "b": 4.272, "c": 12.321}, "sites": [["Ag", "2a", 0, 0, 0], ["La", "2b", 0.5, 0, 0.2102], ["Te", "2a", 0, 0, 0.6547], ["Te", "2b", 0.5, 0, 0.9035]], "relaxed_in": "r²SCAN+rVV10", "starting_structure": "a calculated one from the Alexandria database"}, "ground_state": {"method": "r²SCAN+rVV10", "program": "dft", "energy_above_hull_meV_per_atom": 109, "magnetic_order": "none"}, "notes_on_the_results": {"notes": ["Every transition is moved up by 0.27 eV, which makes the least direct gap 1.14 eV, as in HSE06. The band gap in HSE06 is 0.59 eV, and without phonons nothing is absorbed between the two.", "The transition across r²SCAN+rVV10's least direct gap, at the zone-boundary point k = (0, 0, 1), is weak: its Kane energy 2|p|²/m is 0.52 eV, as a mean over polarisations (0.00 along a, 1.6 along b and 0.00 along c). The first transition at that point whose mean Kane energy is 1 eV or more lies 0.65 eV higher.", "Some polarisation reaches 1 per μm at 1.14 eV, and at 1.47 eV all of them do, a spread of 0.33 eV. By axis, it is first reached at 1.47 eV along a, 1.14 eV along b and 1.33 eV along c.", "Up to 8 eV, the mean ε₂, smoothed by 0.1 eV, has peaks of 3.8 at 1.9 eV, 12 at 2.7 eV and 11 at 4.2 eV.", "Light of 589 nm lies above the direct gap, so the index there is the real part of a complex one, which we haven't tested and which can change fast with the wavelength. The mean index rises by 0.7145 from 656 to 486 nm, for an Abbe number of 3.6, which doesn't count, since the crystal absorbs at or near those wavelengths.", "Sunlight (AM1.5G) offers 62.5 mA/cm² above the band gap of 0.59 eV, of which a film 500 nm thick on a mirror, with no reflection at its front, absorbs 40.1 by direct transitions. With only the radiative loss of a perfect absorber with that gap, a film's efficiency would be 11.6%. With so indirect a gap a real film also absorbs with a phonon's help, as silicon does, and could be far more efficient.", "Spin–orbit coupling, which is left out, narrows the least direct gap by 0.08 eV, and may move the onsets by as much.", "The remaining notes are on the crystal's structure and ground state.", "Another structure of this formula, one from Alexandria in space group P2_1/c, lies 103 meV per atom below the crystal."]}, "run_times": {"this_property": ["HSE06 single point with band energies (4 atoms, 144 k-points, bands at 3 k-points): 34 s on 16 vCPUs (Intel Xeon).", "HSE06 single point (4 atoms, 144 k-points): 19 s on 16 vCPUs (Intel Xeon).", "r²SCAN+rVV10 single point with independent-particle optics (4 atoms, 240 k-points, 120-point k-mesh for the optics, 66 bands, k·p interpolation between the k-points): 52 s on 4 vCPUs (Intel Xeon).", "r²SCAN+rVV10 single point with independent-particle optics (4 atoms, 240 k-points, 1 k-point for the optics, 20 empty bands): 34 s on 4 vCPUs (Intel Xeon).", "Together these used 20 vCPU-minutes."]}}